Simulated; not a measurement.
{"formula": "Eu2SiO4(CO3)", "space_group": "P-1", "property": "band gap", "method": {"name": "HSE06, without phonons or spin–orbit coupling", "program": "dft", "known_error": "We have no test on trivalent europium, whose empty 4f level may set the gap, and in our tests on three chalcogenides of divalent europium, whose gaps start from 4f levels, HSE06 was 1 to 1.5 eV narrower than the measured gap."}, "notes": ["The least direct gap is taken within one spin.", "HSE06 with spin–orbit coupling isn't set up here for magnets.", "Spin–orbit coupling, which is left out, splits a partly filled f shell, and may change this gap markedly.", "Coordinates of k are in the reciprocal axes of the conventional cell.", "The remaining notes are on the crystal's structure and ground state.", "r²SCAN puts Eu's filled 4f levels too high, which narrows the gap of a compound of divalent Eu or closes it, and its volume can be 5% too small. It also binds trivalent Eu too weakly, by about 0.6 eV for each Eu atom beyond its usual error, in our test against measurement.", "r²SCAN can choose the wrong magnetic order, or give one to a crystal that really has none."], "caution": "The crystal's structure or ground state is in some doubt; see the notes after the results.", "values": {"band_gap_eV": 2.9, "gap_type": "indirect", "valence_top_at": "Γ", "conduction_bottom_at": "zone-boundary point k = (0.5, −0.5, 0)", "least_direct_gap_eV": 2.93, "least_direct_gap_at": "Γ", "band_gap_with_spin_orbit_eV": null}, "structure": {"cell": {"a": 6.561, "b": 6.647, "c": 6.797, "alpha": 94.69, "beta": 116.81, "gamma": 91.89}, "sites": [["Eu", "2i", 0.2264, 0.3503, 0.301], ["Eu", "2i", 0.2478, 0.0905, 0.7953], ["Si", "2i", 0.2436, 0.8487, 0.2651], ["C", "2i", 0.3124, 0.593, 0.7666], ["O", "2i", 0.0044, 0.2604, 0.9193], ["O", "2i", 0.1676, 0.7226, 0.7523], ["O", "2i", 0.1669, 0.0214, 0.4036], ["O", "2i", 0.235, 0.414, 0.6633], ["O", "2i", 0.3875, 0.6798, 0.4185], ["O", "2i", 0.3812, 0.9674, 0.1558], ["O", "2i", 0.4731, 0.3594, 0.1222]], "relaxed_in": "r²SCAN", "starting_structure": "a guess, made by putting other elements into another crystal's structure, and relaxing or resizing it with learned potentials"}, "ground_state": {"method": "r²SCAN", "program": "dft", "energy_above_hull_meV_per_atom": 0, "band_gap_eV": 0.26, "magnetic_order": "ferromagnetic"}, "notes_on_the_results": {"notes": ["Both edges belong to the majority spin.", "The remaining notes are on the crystal's structure and ground state.", "Its Eu has a moment of about 6 μB, which marks it as trivalent, or nearly so. The real trivalent ion has no moment in its ground state, since its orbital moment, which is left out here, cancels its spin. r²SCAN also puts its one empty majority-spin 4f level at or just above the Fermi level, which closes any real gap or makes it far too narrow."]}, "run_times": {"this_property": ["HSE06 single point with band energies (22 atoms, 36 k-points, bands at 6 k-points, spin-polarised): 1.9 min on 16 vCPUs (Intel Xeon)."]}}